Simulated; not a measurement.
{"formula": "Rb2Co[B6O7(OH)6]2·4H2O", "space_group": "P-1", "property": "magnetic ground state among collinear orders", "method": {"name": "r²SCAN+U (U = 2.3 eV on Co)", "program": "dft", "known_error": "On oxides and halides with a U in our tests, it told rightly whether a magnet has a net moment or is an antiferromagnet in 158 of 184, missed measured ordered moments by 0.3 μB on average, and gave an order to 10 of 11 that really have none. Its competing phases and elements may have used any of our builds. Put on one zero, their energies agreed within 0.13 meV per atom in nine of ten, but about one magnetic run in fifty ended in another state."}, "notes": ["The moments are spins alone, and a site's is that within a sphere whose radius is about 0.4 of its atom's shortest bond.", "In our tests on oxides, the gap in r²SCAN with a U missed measured ones by 0.5 eV on average, and was about as often too wide as too narrow."], "caution": "Some of these results are doubtful; see the notes after them.", "structure": {"cell": {"a": 7.541, "b": 7.845, "c": 10.89, "alpha": 107.96, "beta": 94.9, "gamma": 90.6}, "sites": [["Rb", "2i", 0.2668, 0.6339, 0.6051], ["Co", "1a", 0, 0, 0], ["H", "2i", 0.0252, 0.3535, 0.0355], ["H", "2i", 0.1207, 0.0458, 0.6009], ["H", "2i", 0.1256, 0.3034, 0.2626], ["H", "2i", 0.1356, 0.9792, 0.7888], ["H", "2i", 0.1917, 0.2797, 0.7676], ["H", "2i", 0.2793, 0.1843, 0.1053], ["H", "2i", 0.2789, 0.4574, 0.8628], ["H", "2i", 0.3071, 0.9755, 0.8792], ["H", "2i", 0.3897, 0.4274, 0.0622], ["H", "2i", 0.3956, 0.2859, 0.6288], ["B", "2i", 0.1153, 0.5647, 0.29], ["B", "2i", 0.1279, 0.8911, 0.351], ["B", "2i", 0.1682, 0.6975, 0.1151], ["B", "2i", 0.3304, 0.0094, 0.2044], ["B", "2i", 0.3564, 0.1409, 0.4417], ["B", "2i", 0.4572, 0.7579, 0.0407], ["O", "2i", 0.0247, 0.7483, 0.037], ["O", "2i", 0.0548, 0.0606, 0.6771], ["O", "2i", 0.1034, 0.4152, 0.3296], ["O", "2i", 0.1171, 0.5501, 0.1611], ["O", "2i", 0.1271, 0.726, 0.3836], ["O", "2i", 0.1842, 0.9277, 0.8571], ["O", "2i", 0.2059, 0.1128, 0.1439], ["O", "2i", 0.2237, 0.0314, 0.4566], ["O", "2i", 0.222, 0.8617, 0.2279], ["O", "2i", 0.276, 0.3781, 0.7744], ["O", "2i", 0.3238, 0.6388, 0.041], ["O", "2i", 0.4087, 0.2988, 0.0391], ["O", "2i", 0.4171, 0.1235, 0.3243], ["O", "2i", 0.4374, 0.2755, 0.5449], ["O", "2i", 0.463, 0.9318, 0.1154]], "relaxed_in": "r²SCAN+U (U = 2.3 eV on Co)", "starting_structure": "a calculated one from the Alexandria database"}, "values": {"magnetic_order": "ferromagnetic", "kind_of_order_is_decided_in_this_method": false, "net_moment_μB_per_formula_unit": 3.0, "magnetisation_T": 0.057, "site_moments_μB": {"Co": 2.65}}, "ground_state": {"method": "r²SCAN+U", "program": "dft", "energy_above_hull_meV_per_atom": 0}, "notes_on_the_results": {"notes": ["The magnetic order is undecided, since the lowest states are too close to rank with confidence. One of them has opposed spins and no net moment, and the values are for another. The spins lie 7.5 Å or more apart and hardly couple, so they would be paramagnetic at all but the lowest temperatures.", "This is the lowest state found from nine collinear starts. With the full k-points, and relaxed only where that promised a gain, the best other state, in which the share of Co–Co pairs that are opposed is all at 7.54 Å, none at 7.85 Å and none at 10.89 Å, lies within 0.1 meV per Co of it.", "The electrons with a U may settle in several states, and this is the lowest that a search found in this cell."]}}